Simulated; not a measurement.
{"formula": "CsRb2AsBr6", "space_group": "P2_1/c", "property": "Bader charges", "method": {"name": "r²SCAN+rVV10, with Bader's analysis of the density", "program": "our DFT code", "known_error": "In our tests on over 100 crystals, our DFT code's and VASP's mean charges of an element differed by 0.01 e in the median, and by about 0.3 e at most, in perchlorates, where our DFT code's match a calculation with all the electrons."}, "notes": ["A Bader charge is not an oxidation state: in a salt it's usually smaller, and in an alloy it also counts how the atoms share the space.", "Our own script averages the atoms' charges, and gives any maximum of the density on a bond between two like atoms of a non-metal or metalloid to those atoms.", "The remaining notes are on the crystal's structure and ground state.", "The gap of a halide in r²SCAN+rVV10 is typically 25 to 35% too narrow, by our tests."], "structure": {"cell": {"a": 7.818, "b": 8.708, "c": 14.041, "beta": 128.37}, "sites": [["Cs", "2a", 0, 0, 0], ["Rb", "4e", 0.2811, 0.0843, 0.7426], ["As", "2d", 0.5, 0, 0.5], ["Br", "4e", 0.1357, 0.074, 0.2834], ["Br", "4e", 0.2678, 0.6571, 0.0467], ["Br", "4e", 0.4543, 0.2444, 0.0889]], "relaxed_in": "r²SCAN+rVV10", "starting_structure": "a calculated one from the Alexandria database"}, "values": {"mean_charges_e": {"Cs": 0.84, "Rb": 0.85, "As": 1.09, "Br": -0.61}, "mean_basin_volumes_Å3": {"Cs": 39.7, "Rb": 29.4, "As": 15.9, "Br": 41.9}}, "ground_state": {"method": "r²SCAN+rVV10", "program": "our DFT code", "energy_above_hull_meV_per_atom": 68, "magnetic_order": "none"}, "notes_on_the_results": {"notes": ["The basins leave out 2% of the cell, where the density is under 0.001 electrons per bohr³."]}, "run_times": {"this_property": ["Our DFT code, r²SCAN+rVV10 single point with Bader charges (20 atoms, 60 k-points): 11 s on 16 vCPUs (AMD EPYC)."]}}